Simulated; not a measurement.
{"formula": "Fe3Al2Si3", "space_group": "P-1", "property": "point defect", "of": {"defect": "Al vacancy", "site": ["Al", "2i", 0.4135, 0.6749, 0.0511]}, "method": {"name": "HSE06 supercell at one k-point, with the atoms held where r²SCAN left them after a search in PBEsol, and corrected for its size", "program": "VASP 6.6.1, with our DFT code for the band gap and the permittivities, and pydefect 0.10.1 for the correction", "known_error": "This sort of defect wasn't checked systematically, but donors' levels deeper than 0.1 eV were 0.3 eV from measured ones on average, and anion vacancies' 0.5 eV."}, "notes": ["HSE06 may make the gap of a non-magnetic compound of Fe far too wide, as it does pyrite's by over 1 eV, so levels may lie nearer one edge or both than is given.", "The remaining notes are on the crystal's structure and ground state.", "In an intermetallic compound, boride, carbide or silicide of a transition metal, the gap in r²SCAN can be too wide as well as too narrow."], "caution": "Some of these results are doubtful; see the notes after them.", "values": {"host_band_gap_eV": 1.0, "stable_charges": null, "transition_levels": [{"charges": "0/-1", "above_valence_band_eV": null, "below_conduction_band_eV": null}, {"charges": "-1/-2", "above_valence_band_eV": null, "below_conduction_band_eV": null}]}, "structure": {"cell": {"a": 4.561, "b": 6.27, "c": 7.392, "alpha": 101.84, "beta": 106.79, "gamma": 100.59}, "sites": [["Fe", "2i", 0.0392, 0.2913, 0.4143], ["Fe", "2i", 0.1345, 0.3181, 0.0569], ["Fe", "2i", 0.3645, 0.028, 0.2328], ["Al", "2i", 0.0505, 0.6443, 0.272], ["Al", "2i", 0.4135, 0.6749, 0.0511], ["Si", "2i", 0.1802, 0.9771, 0.8876], ["Si", "2i", 0.2752, 0.0411, 0.5322], ["Si", "2i", 0.4582, 0.587, 0.6521]], "relaxed_in": "r²SCAN", "starting_structure": "a measured one from the Crystallography Open Database"}, "ground_state": {"method": "r²SCAN", "program": "our DFT code", "energy_above_hull_meV_per_atom": 0, "magnetic_order": "none"}, "notes_on_the_results": {"notes": ["Charges from +1 to −3 were calculated, in a supercell of 80 atoms whose images lie 9.9 Å apart. There, at one mean-value k-point, away from Γ, VASP relaxed 16 defect structures with PBEsol, and then, with r²SCAN, the best at each charge that the defect held. A relaxation stops, often at its first step in the second functional, once it is predicted to gain under 4 meV more in the first or 8 meV in the second, and that gain is counted. One that runs out of steps may have up to 50 meV left. The size correction (after Kumagai and Oba) uses a static permittivity of 37 to 49 by axis, from our DFT code's perturbation theory with r²SCAN. That functional gives this crystal a direct gap of only 0.43 eV, so the permittivity is a rough one, from a coarse k-mesh that avoids the points of high symmetry. Of two sites it is on the one that is lowest at a charge of −3, by 0.30 eV in PBEsol. Its other charges were started only there, and on another site its levels may differ.", "VASP then ran HSE06 on two of the defect's structures and on the perfect cell, with the atoms held. Those are the states that were stable in r²SCAN or might become so, and the hybrid hasn't tested any other charge. The valence-band top is the perfect cell's highest level, moved by r²SCAN's step from its k-point to the true top, and the gap of 1.0 eV is HSE06's by our DFT code.", "As the Fermi level rises through the gap, the defect's charge seems to go from 0 to −1, then −2. (0/−1) isn't settled: at a charge of 0, a further hole may well be held like the one before it, but this method can't show by how much. (−1/−2) isn't settled: at a charge of −1, a further hole may well be held like the one before it, but this method can't show by how much. It isn't known whether the defect can turn positive.", "Counting from the valence-band top, the study from r²SCAN's energies, in the same gap, has (0/−1) shallow, under 0.01 eV from the valence-band top by a hydrogen-like model; (−1/−2) shallow, about 0.018 eV from the valence-band top by a hydrogen-like model; (−2/−3) shallow, about 0.04 eV from the valence-band top by a hydrogen-like model.", "At a charge of −2, with one unpaired electron, its 4 nearest Fe (at first 2.38 to 2.43 Å away) move about 0.05 Å outwards, its 2 nearest Si (at first 2.45 to 2.67 Å away) move about 0.2 Å inwards, and its 3 nearest Al (at first 2.51 to 2.78 Å away) move about 0.2 Å inwards.", "At a charge of −2, HSE06 leaves a force of 1.0 eV/Å, net of any in the perfect cell, on an atom, so that state might gain up to some tenths of an eV by relaxing.", "At the higher charges, the vacancy's holes can bond the anions around it in many ways. So further starting structures brought those anions together, or moved one towards the empty site. The most promising new structures, if any, were also relaxed in r²SCAN, and count where it finds them clearly lower. A still lower one isn't ruled out. At a charge of −2 the host's own atoms have taken moments in the hybrid, which the runs without spin lack. That can make it far too stable, so these levels and energies can't be trusted."]}, "run_times": {"this_property": ["Our DFT code, r²SCAN single point (16 atoms, 60 k-points): 6 s on 4 vCPUs (AMD EPYC).", "Our DFT code, HSE06 single point with band energies (16 atoms, 96 k-points, bands at 4 k-points): 4.7 min on 16 vCPUs (Intel Xeon).", "Our DFT code, r²SCAN single point with band energies (16 atoms, 112 k-points, bands at 4 k-points): 5 s on 16 vCPUs (AMD EPYC).", "Our DFT code, r²SCAN DFPT permittivity and Born charges with their ground state (16 atoms, 45 k-points): 81 s on 16 vCPUs (AMD EPYC).", "Our DFT code, r²SCAN DFPT Γ-point phonons with their ground state (16 atoms, 45 k-points): 42 s on 16 vCPUs (Intel Xeon).", "pydefect, finite-size charge corrections, 19 runs: 2 to 3 s each on 4 vCPUs, summing to 40 s.", "Its runs, timed or not, include those on the perfect crystal, and the semilocal search for the defect's structures."]}}